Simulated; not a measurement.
{"formula": "CsAuSe", "space_group": "Cmcm", "property": "electric field gradients and quadrupole couplings", "method": {"name": "r²SCAN+rVV10", "program": "dft", "known_error": "These runs use's own PAW data, which differ from the ground state's."}, "notes": ["The gradients are for atoms at rest. Vzz is the tensor's principal value of largest size. A coupling is the size of eQVzz/h, for the isotope's tabulated quadrupole moment Q (Stone, IAEA, INDC(NDS)-0833, 2021).", "Spin–orbit coupling is left out, which can move the gradients at and beside Au. In our tests it moved some heavy elements' by next to nothing, and Bi's in Bi₂Se₃ by over half.", "The remaining notes are on the crystal's structure and ground state.", "The gap in r²SCAN+rVV10 is typically 20 to 30% too narrow, by our tests."], "caution": "The crystal's structure or ground state is in some doubt; see the notes after the results.", "values": {"sites": {"Cs": {"Vzz_1e21_V_per_m2": -10.1, "asymmetry": 0.68, "isotope": "133Cs", "quadrupole_coupling_size_MHz": 0.835, "highest_NQR_line_MHz": 0.17}, "Au": {"Vzz_1e21_V_per_m2": -49.9, "asymmetry": 0.13, "Vzz_axis": "towards a neighbouring Se", "isotope": "197Au", "quadrupole_coupling_size_MHz": 660, "highest_NQR_line_MHz": 331}, "Se": {"Vzz_1e21_V_per_m2": -26.9, "asymmetry": 0.12}}}, "structure": {"cell": {"a": 7.096, "b": 8.64, "c": 6.822}, "sites": [["Cs", "4c", 0, 0.3722, 0.25], ["Au", "4a", 0, 0, 0], ["Se", "4c", 0, 0.7991, 0.25]], "relaxed_in": "r²SCAN+rVV10", "starting_structure": "a calculated one from the Open Quantum Materials Database"}, "ground_state": {"method": "r²SCAN+rVV10", "program": "dft", "energy_above_hull_meV_per_atom": 0, "magnetic_order": "none"}, "notes_on_the_results": {"notes": ["Among the atoms of Au, Vzz lies along 2 different directions.", "By Löwdin's projections in the DFT code, Au's d orbitals hold 9.68 electrons, and dxy + dx²−y² − (dxz + dyz)/2 − dz² is +0.21, with z along the axis of Vzz. These counts move charge from anions to cations, so they compare only between sites with like neighbours, and to about 0.03 electron. A positive imbalance makes Vzz more positive, but uneven p orbitals, which aren't counted, often outweigh it.", "The gradient at Au is less sure than the known error says. Those of linear gold(I) were 11 to 38% too small, and those of square-planar gold(III) up to 1.9 mm/s off, most of all where the measured one is near zero.", "The remaining notes are on the crystal's structure and ground state.", "The crystal's relaxation began in space group P2_1/m with 6 atoms in the primitive cell, and ended within 0.03 Å of the higher symmetry of space group Cmcm.", "Learned potentials relaxed some other structures of this formula and put them higher, and DFT didn't calculate them, so one may still be lower."]}, "run_times": {"this_property": ["r²SCAN+rVV10 single point with electric field gradients (6 atoms, 192 k-points): 29 s on 4 vCPUs (Intel Xeon).", "r²SCAN+rVV10 single point (6 atoms, 192 k-points): 36 s on 4 vCPUs (Intel Xeon).", "Together these used 4.3 vCPU-minutes."]}}